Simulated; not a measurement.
{"formula": "Cs2Tl3OsO6", "space_group": "C2/m", "property": "magnetic ground state among collinear orders", "method": {"name": "r²SCAN", "program": "dft", "known_error": "On oxides and halides that come out as metals without a U in our tests, it told rightly whether a magnet has a net moment or is an antiferromagnet in 25 of 44, and gave moments to 32 of 38 that have no magnetic order. Its competing phases and elements may have used any of our builds. Put on one zero, their energies agreed within 0.13 meV per atom in nine of ten, but about one magnetic run in fifty ended in another state."}, "notes": ["The moments are spins alone, and a site's is that within a sphere whose radius is about 0.4 of its atom's shortest bond. That holds only a third to three quarters of a 4d or 5d ion's spin.", "A label such as O2 counts that element's sites, in the structure's order.", "The values with spin–orbit coupling rest on a further run, with no atom moved and the spins started along c. All the others leave it out.", "The polarisation is averaged over about 0.1 eV.", "Without a U, r²SCAN can turn an insulating oxide or halide with moments into a metal.", "The magnetic orders were compared without spin–orbit coupling, which is strong on Os, and can change which is lowest.", "r²SCAN can give a metal moments that are too large, or that the real one lacks, and can choose the wrong order."], "caution": "Some of these results are doubtful; see the notes after them.", "values": {"magnetic_order": "ferromagnetic", "kind_of_order_is_decided_in_this_method": false, "net_moment_μB_per_formula_unit": 1.0, "magnetisation_T": 0.047, "site_moments_μB": {"Os": 0.45, "O2": 0.03}, "spin_polarisation_at_fermi_level_percent": 100, "whole_band_gap_of_the_insulating_spin_eV": 1.34, "with_spin_orbit": {"sizes_of_spin_moments_μB": {"Os": 0.41}, "net_spin_moment_μB_per_formula_unit": 0.94}, "without_it_on_the_same_k_points": {"sizes_of_spin_moments_μB": {"Os": 0.45}, "net_spin_moment_μB_per_formula_unit": 1.0}, "list_of_orders": [{"order": "parallel spins", "energy_meV_per_magnetic_atom": 0}, {"order": "spins opposed in none of the Os–Os pairs at 6.06 Å, all at 6.75 Å and half at 7.22 Å", "energy_meV_per_magnetic_atom": 5.3}, {"order": "spins opposed in none of the Os–Os pairs at 6.06 Å, none at 6.75 Å and half at 7.22 Å", "energy_meV_per_magnetic_atom": 8.6}, {"order": "spins opposed in none of the Os–Os pairs at 6.06 Å, none at 6.75 Å and all at 7.22 Å", "energy_meV_per_magnetic_atom": 15.9}, {"order": "spins opposed in all of the Os–Os pairs at 6.06 Å, all at 6.75 Å and half at 7.22 Å", "energy_meV_per_magnetic_atom": 49}]}, "structure": {"cell": {"a": 6.751, "b": 12.767, "c": 6.058, "beta": 109.65}, "sites": [["Cs", "4g", 0, 0.1778, 0], ["Tl", "2c", 0, 0, 0.5], ["Tl", "4h", 0, 0.3626, 0.5], ["Os", "2b", 0, 0.5, 0], ["O", "4i", 0.3399, 0, 0.221], ["O", "8j", 0.1764, 0.3968, 0.185]], "relaxed_in": "r²SCAN", "starting_structure": "a calculated one from the Alexandria database"}, "ground_state": {"method": "r²SCAN", "program": "dft", "energy_above_hull_meV_per_atom": 44}, "notes_on_the_results": {"notes": ["By their coarse meshes of k-points, the list's energies can be several meV off.", "The magnetic order is undecided, since the lowest states are too close to rank with confidence. One of them has opposed spins and no net moment, and the values are for another.", "This is the lowest state found from eight collinear starts. The list's distances and energies, per Os, are from rougher runs with fewer k-points, on the structure relaxed from parallel spins. With the full k-points, and relaxed only where that promised a gain, the best other state lies 4.0 meV per Os higher. The list leaves out further states, from +51 up.", "The ground state's Fermi level lies about 0.4 eV above a gap of about 0.6 eV, with 1 electron between them for every 12 atoms. It is a half-metal, with its gap in the minority spin."]}}